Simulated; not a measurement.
{"formula": "CdS", "space_group": "F-43m", "property": "a dopant's or impurity's charge states, levels and formation energy", "of": {"defect": "Ga on Cd's site"}, "series": ["Guests on Cd's site in CdS (F-43m)", "Ga on Cd's site in different crystals"], "results": {"r²SCAN": {"method": {"name": "r²SCAN supercell at one k-point, searched from several starting structures in PBEsol, corrected for its size, and set against HSE06's band edges, with the energies of the states that are stable or nearly so from a larger supercell of 128 atoms", "program": "VASP 6.6.1 for the supercells and the alignment of the band edges, and our DFT code for the host's permittivities, gap in HSE06 and competing phases, with our own scripts for the search, the relaxations and the size correction", "known_error": "As it's run here, 16 levels of single donors were 0.12 eV from measured ones on average, or 39% of their mean depth. It gave no value for 4 more, which may be the harder ones. The tests of the method as it's run here weren't blind: the calculation, and our rules for which values count, were refined after results on those cases had been seen, though nothing was fitted to them. With earlier builds and no larger supercell, a blind test missed our pass mark on 20 donors, whose depths were 0.15 eV from measured ones on average (75% of the mean depth). Formation energies were checked only for 8 interstitial 3d metals in Si, and were 0.43 eV (16%) from measured ones on average, and mostly too low.", "formation_energies": "They are VASP's, all raised by 0.03 eV, which is our DFT code's difference from it on single points at a charge of +1, each with its own elements. That is because VASP's PAW files here are lighter."}, "values": {"host_band_gap_in_HSE06_eV": 2.11, "stable_charges": [1, 0], "further_charges_may_be_stable": true, "transition_levels": [{"charges": "+1/0", "rests_on": "a hydrogen-like model with r²SCAN's band mass", "above_valence_band_eV": 2.08, "below_conduction_band_eV": 0.03, "kind": "shallow donor"}], "formation_energy_with_fermi_level_at_valence_band_top_eV": {"+1": -1.58, "0": 0.5}, "formation_energy_with_fermi_level_in_mid_gap_eV": -0.52, "growth_for_these_energies": {"favours_the_defect": "most", "chemical_potentials_from_elements_at_0_K_eV": {"Ga": 0.0, "Cd": -0.06}, "in_equilibrium_with": ["solid GaS from the Materials Project"]}}, "bader_charges": {"method": "Bader's partition of r²SCAN's density in our DFT code, on VASP's structures and spins, in units of e. They are usually much smaller than formal charges.", "by_the_cell's_charge": {"+1": {"guest": 1.35, "atom_that_it_replaces": 0.94, "nearest_neighbours": [{"element": "S", "count": 4, "mean_charge": -0.94, "in_the_perfect_crystal": -0.94}]}}}, "second_code": {"method": "Our DFT code repeated the stable states in r²SCAN as single points on VASP's structures and spins, with its own PAW files and its own energies of the elements. It then searched each for a lower electronic state, with the spin free and the atoms held. The structures, the band edges, any change in a larger supercell and any hydrogen-like estimate are taken from the first calculation, so those aren't checked.", "formation_energy_from_the_elements_in_mid_gap": {"VASP_eV": -0.5, "dft_eV": -0.46, "difference_as_percent": 6.6}, "search_by_charge": {"+1": "It found no state more than 0.05 eV lower."}}}, "HSE06": {"method": {"name": "HSE06 supercell at one k-point, with the atoms relaxed from where r²SCAN left them after a search in PBEsol, and corrected for its size, with r²SCAN's changes of energy in a larger supercell of 128 atoms", "program": "Our DFT code, after the semilocal runs in VASP 6.6.1, with our own scripts for the search, the relaxations and the size correction", "known_error": "As it's run here, 19 levels of single donors were 0.10 eV from measured ones on average, or 32% of their mean depth. It gave no value for 1 more, which may be the harder ones. The tests of the method as it's run here weren't blind: the calculation, and our rules for which values count, were refined after results on those cases had been seen, though nothing was fitted to them. With an earlier build of VASP, no larger supercell and the atoms held, a blind test missed our pass mark on 20 donors, whose depths were 0.13 eV from measured ones on average (59% of the mean depth)."}, "values": {"host_band_gap_eV": 2.11, "stable_charges": [1, 0], "further_charges_may_be_stable": true, "transition_levels": [{"charges": "+1/0", "rests_on": "a hydrogen-like model with r²SCAN's band mass", "above_valence_band_eV": 2.08, "below_conduction_band_eV": 0.03, "kind": "shallow donor"}]}}, "DD-RSH-CAM": {"method": {"name": "DD-RSH-CAM supercell at one k-point, with the atoms relaxed from where r²SCAN left them after a search in PBEsol, and corrected for its size, with r²SCAN's changes of energy in a larger supercell of 128 atoms", "program": "Our DFT code, after the semilocal runs in VASP 6.6.1, with our own scripts for the search, the relaxations and the size correction", "known_error": "As it's run here, 20 levels of single donors were 0.15 eV from measured ones on average, or 50% of their mean depth, and mostly too deep. The tests of the method as it's run here weren't blind: the calculation, and our rules for which values count, were refined after results on those cases had been seen, though nothing was fitted to them. With an earlier build of VASP, no larger supercell and the atoms held, a blind test missed our pass mark on 17 donors, whose depths were 0.19 eV from measured ones on average (79% of the mean depth)."}, "values": {"host_band_gap_eV": 2.68, "stable_charges": [1, 0], "further_charges_may_be_stable": true, "transition_levels": [{"charges": "+1/0", "rests_on": "a hydrogen-like model with r²SCAN's band mass", "above_valence_band_eV": 2.65, "below_conduction_band_eV": 0.03, "kind": "shallow donor"}]}}}, "agreement": "The functionals r²SCAN, HSE06 and DD-RSH-CAM agree that this defect can turn positive (a donor level), and that it is stable at a charge of +1 and 0. A level counts here however deep it is, and needn't dope the crystal. Further charges may be stable in each. The one level that can be compared is (+1/0): r²SCAN, HSE06 and DD-RSH-CAM make it shallow by the same hydrogen-like model, and differ by under 1% of the gap. These results aren't independent: the hybrids start from r²SCAN's structures and spins, or from each other's, and try no other charge, and r²SCAN takes HSE06's band edges.", "formation_energy_from_the_elements_in_mid_gap": {"about": "The guest comes from its element at 0 K, and any atom that it replaces returns to its own, so no compound limits their chemical potentials. The Fermi level is in the middle of HSE06's gap, and each method has its own lowest charge there. The elements have r²SCAN's structures and magnetic orders in each method, but for weak moments and moves worth under 0.05 eV, and any change that r²SCAN found in a larger supercell is added in each. Unless it's noted otherwise, the r²SCAN and rev-vdW-DF2 values are VASP's, shifted by our DFT code's difference from it on single points in r²SCAN. The HSE06 value comes from the same code and supercells as its levels, with no dispersion forces. The rev-vdW-DF2 value comes from single points in VASP on r²SCAN's structures and spins, at each charge within 0.5 eV of the lowest in r²SCAN. HSE06's and rev-vdW-DF2's formation energies haven't been checked against measurements.", "r²SCAN": {"program": "VASP, shifted towards our DFT code", "charge": 1, "energy_eV": -0.46}, "HSE06": {"program": "our DFT code", "charge": 1, "energy_eV": -0.56, "by_charge_with_fermi_level_at_valence_band_top_eV": {"+1": -1.61}}, "rev-vdW-DF2": {"program": "VASP, shifted towards our DFT code", "charge": 1, "energy_eV": -0.52}, "agreement": {"on_the_sign": "they agree", "spread_eV": 0.1, "spread_as_percent_of_the_mean_size": 19}}, "explaining_quantities": {"about": "These are for the first supercell, and the charges that came out stable, except those whose energy is only an estimate. Each functional relaxes from the last one's structure, and stops once it's predicted to gain under 8 meV more (16 in r²SCAN, after its first step), so distances may be a few hundredths of an Å off its own minimum, or still the last one's. One k-point can split bonds that should be equal, by as much as 6% for a soft centre in a narrow gap, and so a splitting of that size doesn't show a real distortion. A guest's move off its site may be false too. Orbitals are Kohn–Sham ones at the supercell's one k-point, which misses the band edges, and count from that functional's own valence-band top with no correction for the cell's charge, so they aren't transition levels. The nearest atoms needn't all be bonded.", "host_band_edges_on_r²SCAN's_structure_with_the_mean_potentials_aligned": {"r²SCAN": {"valence_band_top_eV": 0.0, "conduction_band_bottom_eV": 1.53}, "HSE06": {"valence_band_top_eV": -0.39, "conduction_band_bottom_eV": 1.72}}, "host_static_permittivity_in_r²SCAN_principal_values": [9.1, 9.1, 9.1], "r²SCAN": {"moments_and_shares": "within VASP's atomic spheres", "nearest_atoms_of_the_replaced_atom_Å": {"S": [2.54, 2.54, 2.55, 2.55]}, "by_charge": {"+1": {"nearest_atoms_Å": {"S": [2.32, 2.32, 2.32, 2.32]}, "guest_off_its_site_Å": 0.01, "largest_move_of_a_host_atom_Å": 0.23, "the_cell's_moment_μB": 0, "highest_filled_orbital": {"eV": -0.13, "percent_on_the_guest": 0}, "lowest_empty_orbital": {"eV": 2.26, "percent_on_the_guest": 7}}}}, "HSE06": {"moments_and_shares": "Hirshfeld's and Voronoi's, in our DFT code", "nearest_atoms_of_the_replaced_atom_Å": {"S": [2.54, 2.54, 2.55, 2.55]}, "by_charge": {"+1": {"nearest_atoms_Å": {"S": [2.33, 2.33, 2.34, 2.34]}, "guest_off_its_site_Å": 0.01, "largest_move_of_a_host_atom_Å": 0.21, "the_cell's_moment_μB": 0, "highest_filled_orbital": {"eV": -0.16, "percent_on_the_guest": 0}, "lowest_empty_orbital": {"eV": 2.88, "percent_on_the_guest": 4}}}}, "DD-RSH-CAM": {"moments_and_shares": "Hirshfeld's and Voronoi's, in our DFT code", "nearest_atoms_of_the_replaced_atom_Å": {"S": [2.54, 2.54, 2.55, 2.55]}, "by_charge": {"+1": {"nearest_atoms_Å": {"S": [2.33, 2.33, 2.33, 2.33]}, "guest_off_its_site_Å": 0.01, "largest_move_of_a_host_atom_Å": 0.22, "the_cell's_moment_μB": 0, "highest_filled_orbital": {"eV": -0.17, "percent_on_the_guest": 0}, "lowest_empty_orbital": {"eV": 3.5, "percent_on_the_guest": 4}}}}}, "structure": {"host": {"relaxed_in": "r²SCAN", "relaxed_by": "our DFT code", "cell": {"a": 5.878}, "sites": [["Cd", "4a", 0, 0, 0], ["S", "4c", 0.25, 0.25, 0.25]], "starting_structure": "a measured one from the Crystallography Open Database"}, "defect_in_r²SCAN": {"supercell_vectors_Å": [[-8.816, 0.0, 8.816], [0.0, 8.816, 8.816], [-8.816, 8.816, 0.0]], "the_16_nearest_atoms_from_the_guest_by_charge_Å": {"+1": [["S", 1.34, 1.34, 1.34], ["S", -1.34, 1.34, -1.34], ["S", 1.34, -1.34, -1.34], ["S", -1.34, -1.34, 1.34], ["Cd", 2.93, -2.92, 0.02], ["Cd", -2.93, -2.92, -0.02], ["Cd", 2.92, -0.01, 2.93], ["Cd", -0.02, -2.92, -2.93], ["Cd", 0.02, -2.93, 2.93], ["Cd", -2.93, 0.03, 2.93], ["Cd", -2.93, 0.0, -2.93], ["Cd", 0.02, 2.94, -2.93], ["Cd", 2.93, 0.04, -2.94], ["Cd", 2.93, 2.94, -0.03], ["Cd", -0.02, 2.94, 2.93], ["Cd", -2.94, 2.94, 0.02]]}}}, "notes": {"on all the methods": ["Charges from +1 to −1 were calculated, in a supercell of 54 atoms whose images lie 12.5 Å apart. There, at one mean-value k-point, away from Γ, VASP relaxed 15 defect structures with PBEsol, and then, with r²SCAN, the best at each charge that the defect held. A relaxation stops, often at its first step in the second functional, once it is predicted to gain under 4 meV more in the first or 8 meV in the second (16 after its first step), and that gain is counted. One that runs out of steps may have up to 50 meV left. The size correction (after Kumagai and Oba) uses a static permittivity of 9.1. Of the structures in PBEsol, 4 began from random distortions, at a charge of +1. Where PBEsol left other forms near the best there, the lowest few were relaxed in r²SCAN too. That stage found no clearly lower state that is counted.", "At a charge of −1 the extra electrons spread widely from each of the search's usual starting structures that settled in PBEsol, whose conduction band lies too low. So four distorted starting structures were relaxed again at a k-point where that band lies 0.78 eV higher. The lowest structure that kept those electrons localised wasn't the best at that charge back at the usual k-point. A DX centre isn't ruled out.", "Only the nearest neighbours are listed, so longer bonds may be left out.", "Every value leaves out spin–orbit coupling, which in r²SCAN narrows the host's gap by 0.02 eV (1%).", "The host was relaxed with its symmetry kept. On a coarser k-mesh that both codes took, VASP's gap with the supercell's PAW files differs from our DFT code's in HSE06 by −0.006 eV (−0.3%), and in DD-RSH-CAM by +0.008 eV (+0.3%).", "DD-RSH-CAM's share of exact exchange comes from the electronic permittivity in r²SCAN, and wasn't made self-consistent. Fitted to the screening in the random-phase approximation on r²SCAN's bands, its inverse range is 1.23 Å⁻¹.", "The search can still miss a lower structure. In 91 settled defects of a random sample, twelve further random starting structures at each charge that they held lowered the least energy at some Fermi level by over 0.1 eV in 11, in r²SCAN's first supercell. The median of those falls was 0.4 eV (17% of the gap), and the largest 1.9 eV. Counting unstable charges too, 27 of 424 states fell by over 0.1 eV. This record's values include no such further random structures.", "To scale any error here, 0.1 eV is 4.7% of this crystal's gap in HSE06. The tests and other runs of ours that the methods' notes cite mostly used earlier builds of the programs."], "on r²SCAN": ["Aligned by the mean electrostatic potential, HSE06's valence-band top lies 0.39 eV below r²SCAN's, and its conduction-band bottom 0.19 eV above r²SCAN's, whose gap is 1.53 eV with the supercell's settings. Unless it is said below, a deep level stays put while those edges move, so its depth changes by that edge's shift.", "With r²SCAN, VASP also relaxed the states that are stable or nearly so in a larger supercell, of 128 atoms whose images lie 16.6 Å apart, and corrected them likewise. That changed their energies by −0.05 eV at +1. The results include those changes, while the structures are the first cell's. Any other charge takes the change of the nearest one that was repeated. Counting from the valence-band top, the first cell alone gave (+1/0) shallow, about 0.027 eV from the conduction-band bottom by a hydrogen-like model.", "The level (+1/0) is shallow: no deeper state of its electron was found by a search that began in PBEsol, and a hydrogen-like model with a calculated band mass of 0.17 free-electron masses binds it by roughly 0.027 eV.", "At a charge of +1, it has 4 S at 2.32 Å, where Cd had 4 S at 2.55 Å.", "With the Fermi level at the valence-band top, the formation energy is 4.04 eV at a charge of −1. By these runs that charge is never stable, and in a larger cell the defect may not keep it.", "With the Fermi level less than 1.58 eV above the valence-band top its energy is below zero, so it would form until it had pushed the Fermi level back.", "The chemical potentials rest on energies at 0 K in r²SCAN, by our DFT code, of the elements, the host and any competing phases, each relaxed within its symmetry and searched for lower magnetic states in small cells. Those phases were picked from lists of known and predicted crystals by earlier calculations and learned potentials' estimates, so one may have been missed. Unmeasured cells that seem to be only the host with a little of the guest weren't counted.", "The formation energy depends only on the difference between the two chemical potentials, and other pairs may give the same."], "on HSE06": ["Our DFT code then relaxed the perfect cell and three of the defect's structures in HSE06, on the same lattice. The perfect cell's atoms hardly moved. The valence-band top is the perfect cell's highest level, moved by HSE06's step from its k-point to the true top, and the gap of 2.1 eV is HSE06's by our DFT code.", "At each structure's end our DFT code searched for a lower electronic state, with the net spin free. The atoms were held in that search, so it can miss a state that is lower only once they have moved. For the states that count it found none more than 0.03 eV lower.", "With r²SCAN, VASP also relaxed the states that are stable or nearly so in a larger supercell, of 128 atoms whose images lie 16.6 Å apart, and corrected them likewise. That changed their energies by −0.05 eV at +1. HSE06 wasn't run in that cell, and its energies at those charges are given the same changes. Any other charge takes the change of the nearest one that was repeated.", "As the Fermi level rises through the gap, the defect's charge goes from +1 to 0. (+1/0) is shallow: no deeper state of its electron was found, and a hydrogen-like model with a calculated band mass of 0.17 free-electron masses binds it by roughly 0.027 eV. No negative state was found to be stable in the gap.", "Counting from the valence-band top, the study from r²SCAN's energies, in the same gap, has (+1/0) shallow, about 0.027 eV from the conduction-band bottom by a hydrogen-like model.", "At a charge of +1, it has 4 S at 2.34 Å, where Cd had 4 S at 2.55 Å.", "The defect's own relaxation in HSE06 gained 0.00 eV at +1, 0.00 eV at 0 and 0.00 eV at −1.", "A shallow level's depth isn't the hybrid's own, since the model takes the mass and permittivity that the study in r²SCAN used."], "on DD-RSH-CAM": ["Our DFT code then relaxed the perfect cell and three of the defect's structures in DD-RSH-CAM, on the same lattice. The perfect cell's atoms hardly moved. The valence-band top is the perfect cell's highest level, moved by DD-RSH-CAM's step from its k-point to the true top, and the gap of 2.7 eV is DD-RSH-CAM's by our DFT code. DD-RSH-CAM's share of exact exchange falls from 100% at short range to 18% at long range, which is the inverse of the crystal's electronic permittivity, and is half way between at 0.4 Å.", "At each structure's end our DFT code searched for a lower electronic state, with the net spin free. The atoms were held in that search, so it can miss a state that is lower only once they have moved. For the states that count it found none more than 0.03 eV lower.", "With r²SCAN, VASP also relaxed the states that are stable or nearly so in a larger supercell, of 128 atoms whose images lie 16.6 Å apart, and corrected them likewise. That changed their energies by −0.05 eV at +1. DD-RSH-CAM wasn't run in that cell, and its energies at those charges are given the same changes. Any other charge takes the change of the nearest one that was repeated.", "As the Fermi level rises through the gap, the defect's charge goes from +1 to 0. (+1/0) is shallow: no deeper state of its electron was found, and a hydrogen-like model with a calculated band mass of 0.17 free-electron masses binds it by roughly 0.027 eV. No negative state was found to be stable in the gap (though the crossing (+1/−1) lies only 0.49 eV inside the conduction band).", "Counting from the valence-band top, the study from r²SCAN's energies, in HSE06's gap of 2.1 eV, has (+1/0) shallow, about 0.027 eV from the conduction-band bottom by a hydrogen-like model.", "At a charge of +1, it has 4 S at 2.33 Å, where Cd had 4 S at 2.55 Å.", "The defect's own relaxation in DD-RSH-CAM gained 0.00 eV at +1, 0.00 eV at 0 and 0.01 eV at −1.", "A shallow level's depth isn't the hybrid's own, since the model takes the mass and permittivity that the study in r²SCAN used."]}, "run_times": ["HSE06 single point, with a search for lower states, in our DFT code (54 atoms): 286 s on 8 vCPUs (Intel Xeon).", "HSE06 relaxation, with a search for lower states, in our DFT code, 4 runs (54 atoms): 79 to 321 s each on 8 vCPUs (AMD EPYC, Intel Xeon).", "HSE06 band edges of the host in our DFT code (2 atoms): 5 s on 16 vCPUs (AMD EPYC).", "DD-RSH-CAM single point, with a search for lower states, in our DFT code (54 atoms): 252 s on 8 vCPUs (AMD EPYC).", "DD-RSH-CAM relaxation, with a search for lower states, in our DFT code, 4 runs (54 atoms): 169 to 668 s each on 8 vCPUs (Intel Xeon).", "DD-RSH-CAM band edges of the host in our DFT code (2 atoms): 7 s on 16 vCPUs (AMD EPYC).", "HSE06 single point of a reference in our DFT code, 2 runs (2 to 4 atoms): 17 to 23 s each on 8 vCPUs (AMD EPYC).", "r²SCAN single point, with a search for lower states, in our DFT code, 2 runs (54 atoms): 47 to 60 s each on 8 vCPUs (AMD EPYC, Intel Xeon).", "r²SCAN single point of a reference in our DFT code, 2 runs (2 to 4 atoms): 4 to 5 s each on 8 vCPUs (AMD EPYC)."]}